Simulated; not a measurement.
{"formula": "DyOsB2", "space_group": "Pnma", "property": "phonon-limited electrical resistivity", "method": {"name": "Harmonic phonons and their coupling to the electrons by linear response in r²SCAN, without spin–orbit coupling, and then the Boltzmann equation, whose result our own script scales to the converged plasma energy", "program": "our DFT code", "known_error": "In our tests it gave 0.35 to 1.6 times the measured resistivities of 37 compounds, and typically 0.85 times, but no crystal in those tests has 4f moments."}, "notes": ["The mesh of phonons stands for a supercell 12 Å wide. The electrons' smearing of 0.4 eV, with which the phonons were calculated, can hide a weak charge-density wave. For the sums over the Fermi surface, the phonons and their coupling were interpolated onto a much denser mesh.", "The resistivity that is given without an axis is the inverse of the conductivity's mean over directions, the mean free path is a mean too, and the plasma energy a root mean square.", "The 4f moments of Dy, which would scatter the carriers too, are left out. Spin–orbit coupling is left out, which may matter with Os.", "In our tests on 20 superconductors, λ in r²SCAN was typically 1.5 times the value inferred from experiment.", "The remaining notes are on the crystal's structure and ground state.", "Dy is calculated as trivalent, with its 4f electrons held in the core, so their moment and levels are left out. Its PAW file is pslibrary's, regenerated with an added f projector that was set by agreement with VASP.", "The ground state's values with spin–orbit coupling are our DFT code's without it, plus the changes that VASP finds in r²SCAN, since our DFT code can't add it with our PAW files that hold 4f electrons in the core."], "caution": "Some of these results are doubtful; see the notes after them.", "structure": {"cell": {"a": 5.871, "b": 5.299, "c": 6.364}, "sites": [["Dy", "4c", 0.0092, 0.25, 0.1647], ["Os", "4c", 0.1771, 0.25, 0.6806], ["B", "8d", 0.137, 0.5822, 0.4598]], "relaxed_in": "r²SCAN", "starting_structure": "a calculated one from the Materials Project"}, "values": {"resistivity_300K_microohm_cm": 160, "resistivity_by_axis_300K_microohm_cm": {"a": 130, "b": 170, "c": 220}, "resistivity_rise_300K_percent_per_K": 0.42, "resistivity_77K_microohm_cm": 22, "resistivity_of_8nm_wire_along_best_of_three_axes_300K_microohm_cm": 160, "current_weighted_mean_free_path_300K_nm": 2.3, "drude_lifetime_300K_fs": 8.3, "electronic_thermal_conductivity_by_wiedemann_franz_300K_W_per_m_K": 4.5, "plasma_energy_eV": 1.9, "plasma_energy_by_axis_eV": {"a": 2.1, "b": 1.9, "c": 1.7}, "root_mean_square_fermi_speed_1e6_m_per_s": 0.22, "states_of_both_spins_at_fermi_level_per_eV_per_atom": 0.34, "electron_phonon_coupling_lambda": 0.61, "transport_electron_phonon_coupling": 0.59, "phonon_energy_below_which_half_of_the_transport_coupling_lies_meV": 17, "phonon_energy_below_which_half_of_the_resistivity_at_77K_lies_meV": 14}, "ground_state": {"method": "r²SCAN", "program": "our DFT code", "energy_above_hull_meV_per_atom": 0, "magnetic_order_without_4f_moments": "none"}, "notes_on_the_results": {"notes": ["The density of states is averaged over much less than 0.1 eV, and a mean over that range differs from it.", "In μΩ cm, the resistivity is 1207 times the transport coupling, λ_tr, over the square of the plasma energy in eV, times 0.86 for how fully 300 K excites the phonons, and times 0.96 for the rest: the current favours the states that scatter least, and the bands change within kT of the Fermi level. The rise with temperature and the value at 77 K are by Ziman's formula, which at 77 K lay 10 to 80% above the full Boltzmann equation in our tests.", "The mean free path is so short that a real crystal's resistivity would begin to saturate, below the value given. The wire is a square one along a, the best of three directions at right angles, whose walls scatter every electron diffusely. Wires in other directions may differ: in our two tests on cubic metals, they gave up to 7% more in NiAl, and about twice as much in ReO₃.", "The mean free path isn't scaled to the converged plasma energy, and its convergence with the mesh for the Fermi surface wasn't checked. With an eighth of the points on the mesh for the Fermi surface, the resistivity comes out within 1%, and the wire's differs by 1%. The full mesh's density of states is within 3% of the converged one. The phonons' own mesh wasn't refined. At q = (0, 0, 0.5), q = (0, 0.5, 0.5), q = (0.5, 0, 0.5) and q = (0.5, 0.5, 0.5) in the reciprocal axes of the cell that is given, where a distortion would double the primitive cell, the phonons are merely interpolated, so an instability there could be missed."]}, "run_times": {"this_property": ["Our DFT code, r²SCAN single point (16 atoms, 48 k-points): 9 s on 4 vCPUs (Intel Xeon).", "Our DFT code, r²SCAN single point (16 atoms, 448 k-points): 11 s on 16 vCPUs (Intel Xeon).", "Our DFT code, r²SCAN relaxation (16 atoms, 200 k-points, 3 steps): 8 s on 16 vCPUs (Intel Xeon).", "Our DFT code, r²SCAN DFPT electron–phonon coupling with its ground state, Boltzmann resistivity and Eliashberg equations (16 atoms, 216 k-points, 8-point q-mesh, 4,096-point fine k- and q-mesh): 2.9 h on 60 vCPUs (Intel Xeon).", "Together these used 174 vCPU-hours."]}}